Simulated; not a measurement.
{"formula": "Sr3GaRhO6", "space_group": "R-3c", "property": "large polarons", "method": {"name": "r²SCAN, by Fröhlich's model and Feynman's solution of it, from the band masses, the Born charges and the vibrations at Γ", "program": "dft", "known_error": "In our tests on six simple semiconductors and halides, the electrons' coupling lay within 20% of the value that follows from measurements in five (listed by Devreese, arXiv:cond-mat/0004497) and was half of it in CuCl (whose measured phonon we took from memory), and holes, edges of d or f bands and compounds of Pb, Bi or Po weren't tested."}, "notes": ["Masses are in electron masses, at the polar phonons' energy from each band edge, and α is the Fröhlich coupling. The model leaves out short-range forces, which can trap a carrier whatever its α.", "Here k is in the reciprocal vectors of the cell that is given.", "The remaining notes are on the crystal's structure and ground state.", "In our tests on compounds of Rh, Ir, Pd, Pt or Au with oxygen or a halogen, the gap in r²SCAN was typically 30 to 50% narrower than HSE06's, which may itself be too wide."], "values": {"electron_frohlich_coupling": 1.68, "electron_polaron_binding_meV": 91, "electron_polaron_mass_m_e": 0.67, "hole_frohlich_coupling": 4.54, "hole_polaron_binding_meV": 257, "hole_polaron_mass_m_e": null, "mean_longitudinal_polar_phonon_meV": 53}, "structure": {"cell": {"a": 9.548, "c": 11.073}, "sites": [["Sr", "18e", 0.3707, 0, 0.25], ["Ga", "6a", 0, 0, 0.25], ["Rh", "6b", 0, 0, 0], ["O", "36f", 0.0196, 0.1681, 0.3765]], "relaxed_in": "r²SCAN", "starting_structure": "a guess, made by putting other elements into another crystal's structure, and relaxing or resizing it with learned potentials"}, "ground_state": {"method": "r²SCAN", "program": "dft", "energy_above_hull_meV_per_atom": 0, "magnetic_order": "none"}, "notes_on_the_results": {"notes": ["ε∞ is 4.44 and ε₀ is 13.4, and 1/ε∞ − 1/ε₀, as a mean over directions, is 0.151. The longitudinal polar modes that screen most lie between 30 and 79 meV.", "Electrons, at Γ: the conductivity mass is 0.49, and α uses ⟨√m⟩² = 0.46. Summed over the polar modes, α is 1.68, and with a mean phonon of 53 meV the length √(ħ/2mω) is 12.5 Å. The polaron is bound by 91.4 meV, and its mass is 0.67.", "Holes, at the zone-boundary point k = (0.5, 0.5, 0): the conductivity mass is 3.3, and α uses ⟨√m⟩² = 3.3. Summed over the polar modes, α is 4.54, and with a mean phonon of 53 meV the length √(ħ/2mω) is 4.7 Å. The polaron is bound by 257 meV, and its mass is 13. With the band's anisotropy, the coupling adds to the polaron's mass, to first order, as α = 5.64 would in a round band. By direction and band, the masses run from about 1.2 to 7.9 or more, so one mass stands for them only roughly. The polaron's mass counts as no value, since at so strong a coupling it rises steeply with any error in α, and the carrier may trap itself. Another valley at Γ, 0.09 eV further from the gap, is left out.", "Each band within 0.12 eV of an edge is calculated out to 0.4 Å⁻¹ from it, and interpolated smoothly between the calculated directions. The conductivity mass is from the carriers' mean squared speed in those bands, by Boltzmann's weights. Their kT is set to two fifths of the phonons' energy, so that a parabolic band's current would be carried at that energy.", "For the coupling and the range of masses, a band is taken as a parabola in each direction, which understates α and the polaron's mass where it flattens further out. Where it doesn't reach the phonons' energy, the parabola is fitted where it comes nearest to that, and is rough. In the coupling, a split-off band counts by its Boltzmann factor at 300 K, or is left out if it's over 0.04 eV away and flat in some direction. A polaron's mass is the conductivity mass times the factor that Feynman's whole solution gives for the ellipsoid that best fits its band."]}, "run_times": {"this_property": ["r²SCAN DFPT Γ-point phonons, permittivity and Born charges with their ground state (22 atoms, 54 k-points, further k-points of its own for the field's response): 61 s on 16 vCPUs (AMD EPYC).", "r²SCAN single point with band energies, 2 runs (22 atoms, 32 k-points): 9 s (bands at 56 k-points) and 30 s (bands at 105 k-points) on 16 vCPUs.", "r²SCAN single point with band energies, 3 runs (22 atoms, 32 k-points): from 7 s (bands at 1 k-point) to 7 s (bands at 3 k-points) on 4 vCPUs, summing to 21 s.", "Together these used 28 vCPU-minutes."]}}